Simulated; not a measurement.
{"formula": "VMo2Mn5B2", "space_group": "P4/mbm", "property": "orbital make-up of the electronic states", "method": {"name": "r²SCAN, with Löwdin's projections of the states", "program": "our DFT code", "known_error": "In our tests on 61 crystals, our DFT code and VASP agreed within 0.05 eV on a centre and 1 point on a share nine times in ten, but another choice of orbitals often changes a share by 10 to 60% of itself, and typically moves a centre by 0.1 eV, or by 0.3 for an early metal's d and 0.7 for a metal's p."}, "notes": ["Our DFT code projects the states on free atoms' orbitals, made orthogonal by Löwdin's method, and our own script averages over energy, so counts and shares are approximate.", "A shell's centre is the mean energy of the middle 80% of its filled states, over all its element's atoms, and its marks are the means around their 10% and 90% points. Its count includes its share of the bonds, so a formally empty shell has one too.", "Energies are from the Fermi level, and states are counted down to −12 eV, or −17 for V 3d, Mo 4d and B 2p. A shell may have gaps between its marks, so its centre is a mean and needn't be a level. Weight in a distant band can pull a mark far out, and the centre too.", "Densities of states are of both spins, and are converged to about 5%, except beside narrow peaks and in dips. Those at the Fermi level are averaged over about 0.1 eV, so beside a steep edge they take in its tail.", "The rest of the states lies in shells that aren't named, such as most elements' outer s, or in no orbital, as between the atoms. Most metals' empty p shells aren't projected on, so their neighbours' counts and shares take in part of that weight.", "The remaining notes are on the crystal's structure and ground state.", "r²SCAN can give a metal moments that are too large, or that the real one lacks, and can choose the wrong order."], "values": {"filled_shells": {"V 3d": {"electrons_per_atom": 4.0, "centre_eV": -2.23, "lower_mark_eV": -4.0, "upper_mark_eV": -0.8}, "Mo 4d": {"electrons_per_atom": 5.2, "centre_eV": -2.91, "lower_mark_eV": -5.5, "upper_mark_eV": -0.8}, "Mn 3d": {"electrons_per_atom": 5.8, "centre_eV": -2.59, "lower_mark_eV": -4.7, "upper_mark_eV": -0.8}, "B 2p": {"electrons_per_atom": 2.7, "centre_eV": -4.15, "lower_mark_eV": -6.2, "upper_mark_eV": -1.5}}, "states_at_the_fermi_level_per_eV_per_atom": 0.7, "mean_states_per_eV_per_atom_in_ranges_from_the_fermi_level": {"−1.5 to 0 eV": 0.74, "−0.3 to 0 eV": 0.6, "0 to 0.3 eV": 0.77, "0 to 1.5 eV": 0.79}, "shares_at_the_fermi_level_percent": {"Mn 3d": 55, "Mo 4d": 26, "V 3d": 8, "B 2p": 4, "the rest": 7}, "states_at_the_fermi_level_per_eV_per_atom_of_its_element": {"V 3d": 0.53, "Mo 4d": 0.91, "Mn 3d": 0.77, "B 2p": 0.14}}, "structure": {"cell": {"a": 8.527, "c": 3.108}, "sites": [["V", "2a", 0, 0, 0], ["Mo", "4g", 0.1742, 0.6742, 0], ["Mn", "2c", 0, 0.5, 0.5], ["Mn", "8j", 0.0673, 0.2144, 0.5], ["B", "4g", 0.3797, 0.8797, 0]], "relaxed_in": "r²SCAN", "starting_structure": "a calculated one from the Alexandria database"}, "ground_state": {"method": "r²SCAN", "program": "our DFT code", "energy_above_hull_meV_per_atom": 158, "magnetic_order": "ferrimagnetic"}, "notes_on_the_results": {"notes": ["Within 1.5 eV of the Fermi level the density of states, per eV and atom and averaged over about 0.1 eV, is highest (1.21) at the lower end of that range. Within 1.5 eV of the Fermi level it is lowest (0.53) at +1.00 eV."]}, "run_times": {"this_property": ["Our DFT code, r²SCAN single point with density of states (20 atoms, 176 k-points, 1,344-point k-mesh for the density of states, spin-polarised): 2.1 min on 16 vCPUs (Intel Xeon)."]}}